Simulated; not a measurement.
{"formula": "NaMn3(HPO4)2(PO4)", "space_group": "C2/c", "property": "orbital make-up of the electronic states", "method": {"name": "r²SCAN+U (U = 1.7 eV on Mn), with Löwdin's projections of the states", "program": "our DFT code", "known_error": "In our tests on eleven compounds of Cr to Ni, VASP's U, which acts on other orbitals than our DFT code's, gave the d states 1 to 9 points more of the valence edge, in one made the lowest empty state another band's, and moved the d states' centre up by up to 0.4 eV and the anion's p down by up to 0.6 in the five where those were compared, while another choice of orbitals often changes a share by 10 to 60% of itself."}, "notes": ["Our DFT code projects the states on free atoms' orbitals, made orthogonal by Löwdin's method, and our own script averages over energy, so counts and shares are approximate.", "A shell's centre is the mean energy of the middle 80% of its filled states, over all its element's atoms, and its marks are the means around their 10% and 90% points. Its count includes its share of the bonds, so a formally empty shell has one too.", "Energies are from the valence-band top, and states are counted down to −12 eV. A shell may have gaps between its marks, so its centre is a mean and needn't be a level. Weight in a distant band can pull a mark far out, and the centre too.", "The U lowers the filled states of the shell that it acts on and raises the empty ones, so these figures depend on its size.", "The shares of the highest filled and the lowest empty state are means over any states that are degenerate with them. Those within 0.3 eV can differ, since a flatter band nearby can outweigh that state.", "The remaining notes are on the crystal's structure and ground state.", "In our tests on oxides of divalent Mn or Ni, the gap in r²SCAN with a U was mostly too narrow, by up to 1.8 eV.", "r²SCAN+U can choose the wrong magnetic order, or give one to a crystal that really has none."], "caution": "Some of these results are doubtful; see the notes after them.", "structure": {"cell": {"a": 12.191, "b": 12.395, "c": 6.662, "beta": 114.63}, "sites": [["Na", "4e", 0, 0.0498, 0.25], ["Mn", "4e", 0, 0.7189, 0.25], ["Mn", "8f", 0.2145, 0.1618, 0.6337], ["H", "8f", 0.1242, 0.4921, 0.812], ["P", "4e", 0, 0.3192, 0.25], ["P", "8f", 0.2121, 0.1093, 0.1099], ["O", "8f", 0.0374, 0.2466, 0.4581], ["O", "8f", 0.1048, 0.3924, 0.2621], ["O", "8f", 0.1492, 0.0012, 0.0918], ["O", "8f", 0.1502, 0.4119, 0.8475], ["O", "8f", 0.1539, 0.1726, 0.8933], ["O", "8f", 0.212, 0.1751, 0.3026]], "relaxed_in": "r²SCAN+U (U = 1.7 eV on Mn)", "starting_structure": "a calculated one from the Materials Project"}, "values": {"filled_shells": {"Mn 3d": {"electrons_per_atom": 5.2, "centre_eV": -2.4, "lower_mark_eV": -5.2, "upper_mark_eV": -0.5}, "H 1s": {"electrons_per_atom": 0.4, "centre_eV": -9.33, "lower_mark_eV": -10.5, "upper_mark_eV": -5.8}, "P 3p": {"electrons_per_atom": 1.1, "centre_eV": -6.63, "lower_mark_eV": -8.5, "upper_mark_eV": -3.8}, "O 2p": {"electrons_per_atom": 5.1, "centre_eV": -4.46, "lower_mark_eV": -8.1, "upper_mark_eV": -1.9}}, "shares_within_0.3_eV_of_the_valence_band_top_percent": {"Mn 3d": 54, "O 2p": 41, "P 3p": 1, "the rest": 4}, "shares_within_0.3_eV_of_the_conduction_band_bottom_percent": {"Mn 3d": 8, "H 1s": 5, "O 2p": 2, "P 3p": 1, "the rest": 84}, "shares_of_the_highest_filled_state_percent": {"Mn 3d": 54, "O 2p": 43, "the rest": 3}, "shares_of_the_lowest_empty_state_percent": {"H 1s": 5, "Mn 3d": 4, "P 3p": 1, "O 2p": 1, "the rest": 90}}, "ground_state": {"method": "r²SCAN+U", "program": "our DFT code", "energy_above_hull_meV_per_atom": 0, "magnetic_order": "antiferromagnetic", "kind_of_order_is_decided_in_this_method": false}, "notes_on_the_results": {"notes": ["What a shell has below the lowest energy that is counted, as in the 2s bands of N, O and F, is left out, so its count can be short. That limit may run through a band here, so the marks and centres of H 1s may depend on it.", "The rest of the states lies in shells that aren't named, such as most elements' outer s, or in no orbital, as between the atoms. At the conduction-band bottom it is so large that the named shells are a poor description. Most metals' empty p shells aren't projected on, so their neighbours' counts and shares take in part of that weight.", "The remaining notes are on the crystal's structure and ground state.", "The magnetic order is undecided, since the lowest states are too close to rank with confidence.", "The gap depends on the order: in r²SCAN+U and on the same k-points, another state, with a net moment of 5.0 μB per formula unit, has a gap that is 0.06 eV wider."]}, "run_times": {"this_property": ["Our DFT code, r²SCAN+U single point with density of states (42 atoms, 36 k-points, 441-point k-mesh for the density of states, spin-polarised): 9.4 min on 16 vCPUs (AMD EPYC)."]}}